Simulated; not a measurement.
{"formula": "ZnBe2S3", "space_group": "Fdd2", "property": "doping limits", "method": {"name": "r²SCAN supercells of the charged native defects, at one k-point, corrected for their size, and set against HSE06's band edges", "program": "VASP 6.6.1, with our DFT code for the band edges and the permittivity, and pydefect 0.10.1 for the correction", "known_error": "Where two crystals' limits differed by 0.75 eV or more, the one with the lower value had reached the higher measured carrier density in 26 of 26 p-type pairs, mostly against three oxides, and 36 of 47 n-type ones, and in wide gaps the limits can be too hopeful by 0.7 eV or more."}, "notes": ["The limits are from vacancies of Zn, Be and S; interstitial Zn, Be and S; the antisites S on Zn, S on Be, Zn on S and Be on S. Net charges are in brackets, with any spin. With its electrons paired, each is taken at its usual charges, or, if it has none, at growing charges of both signs, up to one that is too great for it, and beyond 4 only as far as its ions' full charges lead. Unpaired electrons are tried where one of those states has a level for them. A listed state needn't be the defect's stable one anywhere in the gap, and at a high charge may include carriers that the host traps beside it. The supercell has 72 atoms, and its images lie 10.0 Å apart. There, at one mean-value k-point, away from Γ, VASP relaxed 117 defect structures with PBEsol, and then, with r²SCAN, each defect's best at each charge that it held. A relaxation stops, often at its first step in the second functional, once it is predicted to gain under 4 meV more in the first or 8 meV in the second, and that gain is counted. One that runs out of steps may have up to 50 meV left. The size correction (after Kumagai and Oba) uses a static permittivity of 7.7 to 7.8 by axis.", "A limit is the Fermi level at which the first of these native defects costs nothing, and says nothing of whether a dopant dissolves or is shallow.", "The remaining notes are on the crystal's structure and ground state.", "The gap in r²SCAN is typically 20 to 30% too narrow, by our tests."], "caution": "Some of these results are doubtful; see the notes after them.", "values": {"host_band_gap_eV": 4.1, "p_type_limit_above_valence_band_eV": -0.28, "n_type_limit_below_conduction_band_eV": 0.67, "growth_for_these_limits": "the best for each doping"}, "structure": {"cell": {"a": 7.148, "b": 21.424, "c": 10.031}, "sites": [["Zn", "16b", 0.0017, 0.1696, 0], ["Be", "8a", 0, 0, 0.0005], ["Be", "8a", 0, 0, 0.4999], ["Be", "16b", 0.0009, 0.1656, 0.4991], ["S", "16b", 0.0018, 0.2576, 0.1332], ["S", "16b", 0.0161, 0.4212, 0.6233], ["S", "16b", 0.0162, 0.0825, 0.6174]], "relaxed_in": "r²SCAN", "starting_structure": "a calculated one from the Alexandria database"}, "ground_state": {"method": "r²SCAN", "program": "our DFT code", "energy_above_hull_meV_per_atom": 19, "magnetic_order": "none"}, "notes_on_the_results": {"notes": ["Aligned by the mean electrostatic potential, HSE06's valence-band top lies 0.46 eV below r²SCAN's, and its conduction-band bottom 0.09 eV above r²SCAN's, whose gap is 3.56 eV with the supercell's settings. The chemical potentials are bounded by the crystal's competing phases, calculated in our DFT code with r²SCAN at 0 K. Any lower form of its own formula is ignored. These energies put the crystal 19 meV per atom above its competing phases of other formulas, which is within the functional's error, so it is taken as level with them, which narrows the chemical potentials' range or fixes them.", "p-type limit: −0.28 eV, counted from the valence-band top into the gap, and so inside the band. Only with the Fermi level there would interstitial Be (2+) cost nothing. In a gap this wide, the error in that edge leaves it open whether p-type doping is hindered. This is with chemical potentials, counted from the elements at 0 K, of −1.96 eV for Zn, −2.44 eV for Be and 0.00 eV for S, in equilibrium with elemental S, solid BeS from the Materials Project and solid ZnS from the Materials Project.", "In that growth, with the Fermi level at the valence-band top, the formation energies, in the order in which the donors would pin it, are 0.56 eV for interstitial Be (2+), 0.75 eV for the S vacancy (2+), 1.32 eV for interstitial Zn (2+), 1.33 eV for S on Be (2+), 1.40 eV for S on Zn (2+), 3.44 eV for Be on S (4+), 4.12 eV for Zn on S (4+), 3.73 eV for Zn on S (3+, spin 1/2), 3.90 eV for Be on S (3+, spin 1/2), 3.37 eV for Zn on S (2+), 1.70 eV for S on Zn (+, spin 1/2), 1.91 eV for S on Be (+, spin 1/2), 4.32 eV for Be on S (2+), 2.60 eV for the S vacancy (+, spin 1/2), 4.24 eV for interstitial Zn (+, spin 1/2), 4.28 eV for interstitial Be (+, spin 1/2), 5.37 eV for Zn on S (+, spin 1/2) and 6.67 eV for Be on S (+, spin 1/2). Where a defect costs more at a greater charge, by these energies it never takes that charge with the Fermi level in the gap. Interstitial Be (2+) has 4 S at 2.08 to 2.14 Å.", "n-type limit: 0.67 eV, counted from the conduction-band bottom into the gap. With the Fermi level there, the Be vacancy (2−) costs nothing. This is with chemical potentials, counted from the elements at 0 K, of 0.00 eV for Zn, −0.48 eV for Be and −1.96 eV for S, in equilibrium with elemental Zn, solid BeS from the Materials Project and solid ZnS from the Materials Project.", "In that growth, with the Fermi level at the conduction-band bottom, the formation energies, in the order in which the acceptors would pin it, are −1.34 eV for the Be vacancy (2−), −1.28 eV for the Zn vacancy (2−), 1.53 eV for the S vacancy (2−), 2.78 eV for the S vacancy (3−, spin 1/2), 3.92 eV for S on Be (4−), 4.01 eV for Zn on S (4−), 4.07 eV for Be on S (4−), 6.01 eV for Zn on S (5−, spin 1/2), 6.04 eV for Be on S (5−, spin 1/2), 3.69 eV for Zn on S (3−, spin 1/2), 3.70 eV for S on Be (3−, spin 1/2), 3.75 eV for Be on S (3−, spin 1/2), 1.40 eV for the Be vacancy (−, spin 1/2), 3.25 eV for Zn on S (2−), 1.68 eV for the S vacancy (−, spin 1/2), 3.45 eV for S on Be (2−), 3.55 eV for Be on S (2−), 3.61 eV for interstitial S (2−), 1.84 eV for the Zn vacancy (−, spin 1/2), 3.23 eV for Zn on S (−, spin 1/2), 3.67 eV for Be on S (−, spin 1/2), 4.68 eV for interstitial S (−, spin 1/2) and 4.87 eV for S on Be (−, spin 1/2). Where a defect costs more at a greater charge, by these energies it never takes that charge with the Fermi level in the gap. Around the Be vacancy (2−), its 4 nearest S (at first 2.14 Å away) move about 0.1 Å outwards.", "HSE06 often falls short in a gap this wide. DD-RSH-CAM, a hybrid whose exact exchange follows the crystal's screening in r²SCAN, puts the band edges 4.7 eV apart, by our DFT code and without spin–orbit coupling. With its edges in place of HSE06's, the same defects would give a p-type limit of 0.07 eV and an n-type limit of 0.90 eV. In our tests on four oxides and nitrides, published n-type limits lay within about 0.2 eV of DD-RSH-CAM's, and three p-type ones between the two hybrids'.", "S on Zn (4+), S on Zn (3+), S on Be (4+) and S on Be (3+) are left out, since each doesn't hold that charge here, and takes electrons from the valence band or from distant atoms. Whether a defect holds a charge was tested only in PBEsol or r²SCAN, so a state that is left out might be held with the Fermi level between r²SCAN's band edge and HSE06's. The p-type limit lies beyond r²SCAN's own band edge, so such a state could pin the Fermi level sooner. A hole or an electron in a wide orbital that is made of a band's own states is taken to move with that band's edge from r²SCAN to HSE06. The formation energies above include that change, which is 0.09 eV for interstitial Be (+, spin 1/2), 0.46 eV for the Zn vacancy (−, spin 1/2) and 0.09 eV for Zn on S (5−, spin 1/2)."]}, "run_times": {"this_property": ["Our DFT code, r²SCAN single point (24 atoms, 32 k-points): 13 s on 4 vCPUs (Intel Xeon).", "Our DFT code, HSE06 single point with band energies (24 atoms, 15 k-points, bands at 1 k-point): 45 s on 16 vCPUs (AMD EPYC).", "Our DFT code, r²SCAN single point with band energies (24 atoms, 63 k-points, bands at 4 k-points): 18 s on 4 vCPUs (Intel Xeon).", "Our DFT code, r²SCAN DFPT Γ-point phonons, permittivity and Born charges with their ground state (24 atoms, 32 k-points, further k-points of its own for the field's response): 78 s on 16 vCPUs (AMD EPYC).", "pydefect, finite-size charge corrections, 158 runs: 1 to 4 s each on 4 vCPUs (AMD EPYC), summing to 7.9 min.", "Our DFT code, r²SCAN DFPT permittivity and Born charges with their ground state (24 atoms, 32 k-points, further k-points of its own for the field's response): 39 s on 16 vCPUs (AMD EPYC).", "Our DFT code, RPA@r²SCAN dielectric matrix at one q-point with its ground state (24 atoms, 3 k-points, 1,602 empty bands, 150 eV screening cutoff): 73 s on 16 vCPUs (AMD EPYC).", "Our DFT code, DD-RSH-CAM single point (24 atoms, 15 k-points): 73 s on 16 vCPUs (Intel Xeon).", "Our DFT code, DD-RSH-CAM's screened stand-in single point with band energies (24 atoms, 15 k-points, bands at 1 k-point): 3.5 min on 16 vCPUs (Intel Xeon).", "Its runs, timed or not, include those on the perfect crystal, and any on an element, but not those behind its hull of competing phases."]}}